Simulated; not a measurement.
{"molecule": "Mo(SiMe3)F5", "what": "The cross section and rate for the ionisation of pentafluoro(trimethylsilyl)molybdenum by electrons, with its polarisability, in the gas", "formula": "C3H9F5MoSi", "ligands": {"SiMe3": "trimethylsilyl"}, "about": "Each species is calculated as one molecule in vacuum, in its lowest form found. Molecules are chosen to fill series, and some have never been made.", "series": ["The ions of MoF5X, in the gas"], "method": {"structure": "The lowest form found of the neutral, a singlet, from starts that the learned potential OrbMol-v2 proposed. It was relaxed in ωB97X-D3(BJ), in PySCF.", "cross_section": "The binary-encounter-Bethe (BEB) model of Kim and Rudd (Phys. Rev. A 50, 3954), a formula with no fitted constant, on the binding and kinetic energies of Hartree–Fock orbitals from PySCF 2.15.1. Those are in def2-TZVP. The level with the largest share (98%) of the orbital that ωB97X-D3(BJ)'s ion lacks is moved to ωB97M-V's vertical ionisation energy, as is any that lies above that, and the others keep Hartree–Fock's energies, which are often too deep. The rates depend strongly on those levels, so they're rougher than the peak. It's the total over all the ions that a collision gives, but leaves out excitation followed by autoionisation. Orbitals of like energies are listed together. Atoms beyond Ne have that basis uncontracted, and SBKJC core potentials, after Huo and Kim (Chem. Phys. Lett. 319, 576). Ionisation from those cores is left out.", "on_G₀W₀'s_levels": "The same sum, on ωB97X-D3(BJ)'s orbitals in that basis, with their binding energies from PySCF's G₀W₀ (density-fitted, by analytic continuation), and with no level moved. Each estimates a band of the photoelectron spectrum, without spin–orbit coupling, though beyond about 20 eV a real band often breaks up into satellites. Levels that DFT puts deeper than 40 eV only keep DFT's energies, and are marked so. A level's make-up is Löwdin's, in the free atoms' orbitals.", "dipole_and_polarisability": "ωB97M-V without its VV10 term, in PySCF, with all electrons in x2c-TZVPPall and diffuse functions. The polarisability is the electronic part alone, from the dipole in small static fields."}, "checks_against_measurements": ["On 1 measured peak cross section of a transition metal's compound, BEB on Hartree–Fock's levels is off by 0.30 Å² (2.0%), but that is too few to judge. BEB on G₀W₀'s levels is off by 9.7%.", "The rates, and the cross sections away from the peak, aren't checked.", "On 23 measured first photoelectron bands of transition metals' compounds (mostly closed shells), G₀W₀ is off by a mean of 0.25 eV (2.6%) and at most 0.7 eV, which passes the limit of 5% that was set beforehand. Their deeper levels aren't checked.", "On 16 measured polarisabilities (of hydrides, halides, three metallocenes and OsO4), ωB97M-V is off by a mean of 0.31 Å³ (3.6%), which passes the limit of 6% that was set beforehand, as do its trends. It had no case like this one, so this counts as unchecked."], "vertical_ionisation_energy_eV": {"ωB97M-V": 9.7, "PBE0-D3(BJ)": 9.5, "r²SCAN-D4": 9.19, "B2GP-PLYP-D3(BJ)": 9.6}, "Hartree–Fock_orbitals_[binding_eV,kinetic_eV,electrons]": [[11.7, 58.5, 2, "moved to the ionisation energy"], [13.1, 29.0, 4], [15.4, 30.6, 4], [15.8, 29.5, 2], [16.1, 35.6, 6], [16.4, 83.2, 2], [16.8, 83.5, 4], [17.3, 81.5, 6], [17.5, 44.2, 2], [18.1, 78.9, 6], [19.1, 61.9, 2], [19.3, 73.7, 4], [20.1, 67.8, 4], [20.3, 75.4, 2], [26.2, 33.2, 4], [27.5, 28.1, 2], [41.9, 107.3, 6], [42.8, 104.8, 4], [56.5, 51.1, 6], [87.9, 33.4, 2], [305.9, 435.9, 6], [715.3, 1013.4, 10]], "BEB_cross_section_Å²": {"10 eV": 0.027, "12 eV": 0.223, "15 eV": 0.78, "20 eV": 3.48, "30 eV": 9.61, "50 eV": 15.7, "70 eV": 17.9, "100 eV": 18.5, "200 eV": 16.1, "500 eV": 10.1, "1000 eV": 6.34}, "its_peak": {"eV": 96, "Å²": 18.5}, "BEB_rate_coefficient_for_Maxwellian_electrons_m³_per_s": {"kT = 2 eV": {"value": 1.5e-16, "with_the_methods'_highest_and_lowest_ionisation_energies": [1.5e-16, 1.9e-16]}, "kT = 3 eV": {"value": 1.6e-15, "with_the_methods'_highest_and_lowest_ionisation_energies": [1.6e-15, 1.7e-15]}, "kT = 5 eV": {"value": 1.3e-14, "with_the_methods'_highest_and_lowest_ionisation_energies": [1.3e-14, 1.4e-14]}, "kT = 10 eV": {"value": 9.2e-14, "with_the_methods'_highest_and_lowest_ionisation_energies": [9.2e-14, 9.4e-14]}}, "on_G₀W₀'s_levels": {"G₀W₀_levels_[binding_eV,kinetic_eV,electrons,make-up]": [[9.8, 57.3, 2, "42% Mo 4d, 23% F 2p"], [11.9, 30.3, 4, "68% C 2p"], [13.7, 85.1, 2, "85% F 2p"], [14.0, 64.7, 2, "56% F 2p, 25% C 2p"], [14.3, 54.6, 6, "43% F 2p, 33% C 2p"], [14.6, 47.9, 4, "39% C 2p, 34% F 2p"], [14.6, 70.6, 4, "71% F 2p"], [14.7, 85.6, 2, "96% F 2p"], [15.1, 55.1, 4, "48% F 2p, 30% C 2p"], [15.4, 75.5, 4, "84% F 2p"], [15.6, 55.4, 4, "54% F 2p, 26% C 2p"], [16.7, 70.2, 6, "72% F 2p"], [17.1, 46.9, 2, "40% F 2p, 21% Mo 4d"], [17.4, 67.8, 2, "66% F 2p, 23% Mo 4d"], [17.5, 76.3, 2, "72% F 2p, 22% Mo 4d"], [22.8, 34.0, 4, "52% C 2s, 36% H 1s"], [23.8, 28.2, 2, "48% C 2s, 31% H 1s"], [35.7, 108.7, 8, "92% F 2s"], [36.5, 104.2, 2, "86% F 2s"], [50.0, 50.6, 6, "95% Mo 4p", "DFT's"], [77.1, 33.4, 2, "97% Mo 4s", "DFT's"], [279.6, 435.5, 6, "99% C 1s", "DFT's"], [673.9, 1012.9, 10, "100% F 1s", "DFT's"]], "BEB_cross_section_Å²": {"10 eV": 0.0164, "12 eV": 0.227, "15 eV": 1.28, "20 eV": 5.62, "30 eV": 12.7, "50 eV": 19.4, "70 eV": 21.7, "100 eV": 22.2, "200 eV": 18.9, "500 eV": 11.8, "1000 eV": 7.35}, "its_peak": {"eV": 92, "Å²": 22.2}, "BEB_rate_coefficient_for_Maxwellian_electrons_m³_per_s": {"kT = 2 eV": 2.3e-16, "kT = 3 eV": 2.4e-15, "kT = 5 eV": 2e-14, "kT = 10 eV": 1.2e-13}, "agreement": "Its first level, at 9.82 eV, is 1% above ωB97M-V's vertical ionisation energy. Its peak is 20% above that on Hartree–Fock's levels, and its rate at kT = 3 eV is 54% above theirs."}, "in_ωB97M-V": {"dipole_moment_D": 4.51, "mean_polarisability_Å³": 16.5}, "atoms_in_ωB97X-D3(BJ)_Å": "Mo 0.000 0.000 0.000; C 3.256 -1.317 -0.981; Si 1.488 -1.868 -0.963; C 0.786 -2.084 -2.670; C 1.192 -3.277 0.212; H 3.615 -1.099 0.034; H 3.386 -0.418 -1.600; H 3.873 -2.128 -1.405; H 0.822 -1.136 -3.228; H -0.251 -2.445 -2.644; H 1.402 -2.818 -3.217; H 1.838 -4.122 -0.080; H 1.460 -2.991 1.240; H 0.146 -3.613 0.195; F 1.207 0.903 -1.100; F -1.195 1.013 -0.975; F 1.502 -0.007 1.110; F -0.845 -0.031 1.638; F -1.115 -1.419 -0.418", "run_times": ["ωB97X-D3(BJ) relaxations of a neutral species, with its vibrations, and its single points in four functionals and with spin–orbit coupling, and its ions at that structure, its Hartree–Fock orbitals and its dipole in small fields, in PySCF (19 atoms): 1,257 s on 16 vCPUs (AMD EPYC).", "ωB97X-D3(BJ) single points of a neutral and its cation, with the neutral's Hartree–Fock orbitals and G0W0 levels, in PySCF (19 atoms): 487 s on 16 vCPUs (AMD EPYC)."]}